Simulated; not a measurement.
{"material": "amorphous Ge₂₉As₁₄Sb₆Te₅₁", "family": "selector and phase-change alloys", "design": {"base": "Te", "second": "Sb", "second_percent": 6, "third": "Ge", "third_percent": 29, "fourth": "As", "fourth_percent": 14}, "nominal_atomic_percent": {"As": 14.0, "Ge": 29.0, "Sb": 6.0, "Te": 51.0}, "method": "One cell of this glass, which learned potentials quenched from the melt and DFT then relaxed. One cell's values scatter about the glass's. The melts were cooled under a load, which was chosen to bring six trial glasses near their measured densities. So fast a quench leaves more disorder than a real glass has, and the composition may really crystallise or unmix. VASP then calculated the cells in r²SCAN+rVV10 at one k-point, without spin. A cell counts as relaxed if no force is over 0.15 eV/Å. A learned potential proposes how the ions follow a strain or a field, and directions in which it slides are pinned. That can leave one cell's modulus a fifth too high. The moduli are Voigt's averages, an upper bound. Neighbours are counted within 0.4 Å of the sum of their covalent radii but not across four-membered rings, and their means are over the atoms. The mean bond length averages each kind of bond's median. The formation energy is from the elements' crystals and molecules, whose runs had their own cutoff and k-meshes, with no correction. The electrons' responses are plain r²SCAN's. The spectrum is of independent electrons on a finer mesh, with the empty bands raised by HSE06's shift. Tauc's line is fitted where α is 100,000 to 400,000 per cm. The index is at 1550 nm, from that spectrum alone. The index leaves out the defects' absorption, below the Tauc gap or under 0.25 eV in r²SCAN. A nearly gapless cell's index can be a fifth from the others'.", "check_against_measurements": {"summary": "Against measurements on chalcogenide films and glasses, this method's mean error, and its root-mean-square error in a change, were: density 3% low and 4% (32 cases, and 1 with no value); Young's modulus 14% low and 20% (32 cases); index 7% high and 11% (18 cases); dielectric constant κ 4% high and 24% (8 cases, and 2 with no value); Tauc gap 22% low and 29% (27 cases). Over amorphous materials of all sorts, they were 1% high and 2% for 50 bond lengths, and 1% high and 13% for 53 coordination numbers. Between like materials the Tauc gap did no better than predicting no change. There were too few cases to judge dielectric constant κ. No formation energy or thermal conductivity was compared.", "properties": {"density": {"bar": "met", "least_change_taken_as_resolved": "10%"}, "Young's modulus": {"bar": "missed, with an error in a change of 20%, against a bar of 13% and 44% for predicting no change", "least_change_taken_as_resolved": "22%"}, "refractive index": {"bar": "missed, with an error in a change of 11%, against a bar of 3.5% and 22% for predicting no change", "least_change_taken_as_resolved": "13%"}, "mean bond length": {"bar": "missed, with an error in a change of 2.7% among films, against a bar of 2% and 22% for predicting no change", "least_change_taken_as_resolved": "4%"}, "mean coordination number": {"bar": "missed, with an error in a change of 13% (15% among films), against a bar of 10% and 69% for predicting no change", "least_change_taken_as_resolved": "17%"}}, "failed": {"Tauc gap, between like materials": "an error in a change of 29%, against a bar of 9% and 24% for predicting no change"}}, "atoms_in_the_cell": {"As": 14, "Ge": 29, "Sb": 6, "Te": 51}, "density_g_per_cm3": 5.35, "youngs_modulus_gpa": 20.305, "mean_coordination": 2.84, "mean_bond_length_angstrom": 2.69, "formation_energy_ev_per_atom": 0.055, "bulk_modulus_gpa": 17.586, "shear_modulus_gpa": 7.765, "failures": [], "structure_from_the_learned_potential": {"cubic_cell_side_angstrom": 14.631, "positions_angstrom": {"As": [[6.372, 2.937, 4.895], [12.419, 7.589, 1.189], [4.593, 5.589, 5.98], [5.814, 7.681, 5.466], [9.819, 2.222, 3.938], [12.904, 0.846, 1.281], [1.334, 10.185, 5.922], [8.331, 11.348, 9.368], [13.518, 8.93, 14.036], [8.581, 5.463, 6.993], [6.933, 8.319, 1.348], [4.564, 13.987, 1.998], [7.629, 1.132, 3.724], [10.166, 12.107, 10.824]], "Ge": [[10.958, 5.227, 6.432], [2.711, 0.027, 9.257], [10.052, 1.247, 6.352], [3.608, 6.169, 8.144], [9.422, 3.092, 12.267], [14.249, 3.109, 13.374], [13.411, 6.674, 4.855], [12.002, 14.546, 13.799], [6.325, 12.641, 4.791], [9.472, 9.742, 13.545], [8.795, 13.924, 11.714], [2.324, 5.018, 11.136], [6.818, 2.272, 1.693], [3.651, 1.434, 3.016], [6.715, 6.23, 11.692], [1.913, 9.934, 1.703], [6.022, 1.298, 10.976], [14.555, 12.849, 10.992], [11.862, 11.466, 1.869], [12.957, 2.503, 5.078], [12.405, 11.342, 7.642], [0.348, 6.996, 13.615], [1.851, 11.221, 8.184], [11.201, 0.365, 3.086], [11.204, 5.991, 12.961], [2.508, 13.256, 0.81], [0.756, 5.386, 5.672], [3.734, 9.449, 5.81], [4.86, 7.531, 13.001]], "Sb": [[14.223, 8.456, 3.017], [13.706, 0.417, 9.621], [2.592, 12.288, 4.854], [5.493, 10.121, 12.52], [3.348, 1.562, 12.596], [9.884, 11.708, 5.473]], "Te": [[4.415, 1.218, 5.48], [6.297, 13.272, 11.606], [4.801, 11.743, 6.883], [4.757, 4.653, 9.93], [12.71, 10.614, 4.273], [4.69, 3.655, 2.214], [8.1, 13.661, 6.638], [0.686, 12.338, 2.435], [1.004, 2.721, 5.679], [11.507, 5.217, 3.861], [7.874, 9.281, 11.0], [5.864, 0.455, 0.009], [9.426, 14.403, 14.165], [10.116, 9.82, 8.078], [7.719, 10.294, 4.381], [12.316, 1.721, 11.871], [3.005, 4.158, 13.583], [4.517, 7.376, 0.948], [1.549, 2.143, 10.303], [0.937, 6.044, 1.277], [2.356, 7.76, 11.999], [2.592, 12.911, 11.22], [6.823, 10.757, 0.302], [9.896, 5.267, 10.713], [8.338, 7.283, 13.948], [1.112, 1.934, 2.906], [8.72, 1.435, 10.182], [1.004, 6.037, 8.188], [9.667, 12.887, 2.752], [2.726, 6.385, 4.33], [12.691, 14.398, 5.17], [11.235, 13.509, 8.842], [8.029, 6.226, 4.599], [1.307, 0.693, 14.399], [4.157, 8.629, 8.88], [1.1, 13.798, 7.37], [4.138, 10.422, 3.228], [2.736, 11.11, 13.991], [12.024, 3.126, 7.565], [13.726, 5.37, 11.918], [12.356, 3.325, 0.693], [14.157, 10.597, 9.66], [13.261, 12.339, 13.232], [8.35, 4.153, 0.798], [5.139, 0.561, 8.586], [12.342, 7.334, 7.144], [7.823, 2.876, 7.182], [10.402, 9.22, 1.628], [11.73, 8.533, 12.156], [6.802, 3.823, 13.096], [6.716, 8.217, 7.912]]}}, "structure_relaxed_by_dft": {"cubic_cell_side_angstrom": 14.776, "positions_angstrom": {"As": [[6.522, 3.077, 4.895], [12.513, 7.683, 1.238], [4.679, 5.684, 6.03], [5.857, 7.817, 5.506], [9.872, 2.34, 3.798], [13.051, 0.71, 1.291], [1.306, 10.267, 6.019], [8.339, 11.486, 9.347], [13.607, 8.954, 14.176], [8.695, 5.63, 7.078], [6.936, 8.512, 1.406], [4.554, 14.193, 2.242], [7.734, 1.148, 3.822], [10.215, 12.213, 10.803]], "Ge": [[11.074, 5.366, 6.446], [2.761, 14.748, 9.371], [10.125, 1.404, 6.297], [3.665, 6.205, 8.212], [9.496, 3.129, 12.253], [14.477, 3.033, 13.447], [13.604, 6.726, 4.848], [12.098, 14.661, 13.917], [6.404, 12.722, 4.891], [9.506, 9.752, 13.676], [8.884, 14.054, 11.758], [2.386, 5.023, 11.202], [6.92, 2.189, 1.724], [3.735, 1.618, 3.152], [6.845, 6.323, 12.061], [1.981, 10.054, 1.706], [6.039, 1.284, 11.071], [14.665, 12.967, 11.1], [11.947, 11.643, 1.819], [13.043, 2.569, 5.055], [12.502, 11.529, 7.701], [0.361, 7.021, 13.776], [1.833, 11.349, 8.269], [11.261, 0.416, 3.064], [11.363, 5.902, 13.05], [2.522, 13.423, 0.989], [0.799, 5.458, 5.738], [3.735, 9.493, 5.933], [4.902, 7.62, 13.21]], "Sb": [[14.397, 8.542, 2.996], [13.848, 0.416, 9.761], [2.506, 12.387, 4.911], [5.578, 10.21, 12.579], [3.356, 1.483, 12.764], [9.958, 11.897, 5.478]], "Te": [[4.472, 1.578, 5.654], [6.385, 13.42, 11.787], [4.772, 11.836, 6.925], [4.809, 4.7, 9.997], [12.868, 10.737, 4.195], [4.861, 3.732, 2.132], [8.189, 13.752, 6.8], [0.61, 12.407, 2.486], [0.923, 2.765, 5.773], [11.618, 5.343, 3.865], [7.93, 9.37, 11.054], [5.863, 0.298, 0.159], [9.529, 14.369, 14.248], [10.172, 10.036, 8.062], [7.802, 10.409, 4.406], [12.394, 1.659, 11.985], [3.011, 4.122, 13.655], [4.528, 7.606, 1.037], [1.583, 2.094, 10.428], [0.876, 6.018, 1.289], [2.4, 7.766, 12.13], [2.549, 13.031, 11.37], [6.908, 10.88, 0.233], [10.101, 5.27, 10.731], [8.375, 7.292, 14.241], [1.175, 2.055, 3.038], [8.712, 1.434, 10.204], [1.053, 6.03, 8.296], [9.729, 13.081, 2.736], [2.792, 6.337, 4.337], [12.71, 14.611, 5.205], [11.379, 13.688, 8.94], [8.105, 6.353, 4.702], [1.352, 0.708, 14.656], [4.187, 8.693, 8.946], [1.079, 13.964, 7.517], [4.15, 10.611, 3.316], [2.818, 11.358, 14.201], [12.103, 3.203, 7.553], [13.911, 5.36, 12.053], [12.813, 3.248, 0.823], [14.269, 10.729, 9.712], [13.322, 12.436, 13.271], [8.71, 3.805, 0.761], [5.202, 0.431, 8.666], [12.495, 7.489, 7.099], [7.885, 3.063, 7.225], [10.502, 9.361, 1.622], [11.798, 8.492, 12.323], [6.951, 3.804, 13.31], [6.738, 8.258, 7.977]]}}, "run_times": ["melt and quench on a learned NEP in LAMMPS, and an anneal on PET-MAD-S 1.6, 6 runs (100 atoms): 1,008 to 1,131 s each on 4 vCPUs (AMD EPYC).", "r²SCAN+rVV10 relaxation in VASP, 6 runs (100 atoms): 521 to 1,408 s each on 16 vCPUs (AMD EPYC, Intel Xeon).", "r²SCAN response to a field in VASP, with no result, 3 runs: 129 to 7,365 s each on 16 vCPUs (AMD EPYC, Intel Xeon).", "r²SCAN+rVV10 elastic constants in VASP, 6 runs (100 atoms): 870 to 2,460 s each on 16 vCPUs (AMD EPYC, Intel Xeon).", "HSE06 levels in VASP, 4 runs (100 atoms): 146 to 341 s each on 16 vCPUs (AMD EPYC, Intel Xeon).", "r²SCAN optical spectrum in VASP, 4 runs (100 atoms): 523 to 706 s each on 16 vCPUs (AMD EPYC, Intel Xeon).", "r²SCAN response to a field in VASP (100 atoms): 1,936 s on 16 vCPUs (Intel Xeon).", "r²SCAN+rVV10 force constants in VASP (100 atoms): 522 s on 16 vCPUs (Intel Xeon)."]}